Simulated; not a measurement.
{"formula": "YAlTeO6", "space_group": "P-31c", "property": "point defect", "of": {"defect": "Zr on Y's site"}, "method": {"name": "r²SCAN supercell at one k-point, searched from several starting structures in PBEsol, corrected for its size, and set against HSE06's band edges", "program": "VASP 6.6.1, with our DFT code for the band edges and the permittivity, and pydefect 0.10.1 for the correction"}, "notes": ["Charges from +1 to −3 were calculated, in a supercell of 72 atoms whose images lie 9.8 Å apart. There, at one mean-value k-point, away from Γ, VASP relaxed 17 defect structures with PBEsol, and then, with r²SCAN, the best at each charge that the defect held. A relaxation stops, often at its first step in the second functional, once it is predicted to gain under 4 meV more in the first or 8 meV in the second, and that gain is counted. One that runs out of steps may have up to 50 meV left. The size correction (after Kumagai and Oba) uses a static permittivity of 11.0 to 12.0 by axis.", "Each charge's spin was chosen at a k-point that splits degenerate levels, and in PBEsol unless another came close there, so a higher one may be the true one. Only the nearest neighbours are listed, so longer bonds may be left out.", "The remaining notes are on the crystal's structure and ground state.", "The gap in r²SCAN is typically 20 to 30% too narrow, by our tests."], "caution": "Some of these results are doubtful; see the notes after them.", "values": {"stable_charges": null, "transition_levels": null, "formation_energy_with_fermi_level_at_valence_band_top_eV": null, "formation_energy_with_fermi_level_in_mid_gap_eV": null}, "structure": {"cell": {"a": 5.017, "c": 9.79}, "sites": [["Y", "2b", 0, 0, 0], ["Al", "2c", "1/3", "2/3", 0.25], ["Te", "2d", "2/3", "1/3", 0.25], ["O", "12i", 0.002, 0.3666, 0.1421]], "relaxed_in": "r²SCAN", "starting_structure": "a calculated one from the Alexandria database"}, "ground_state": {"method": "r²SCAN", "program": "our DFT code", "energy_above_hull_meV_per_atom": 0, "magnetic_order": "none"}, "notes_on_the_results": {"notes": ["The band edges are HSE06's, by our DFT code, 5.6 eV apart. Aligned by the mean electrostatic potential, HSE06's valence-band top lies 0.85 eV below r²SCAN's, and its conduction-band bottom 0.34 eV above r²SCAN's, whose gap is 4.44 eV with the supercell's settings. These values leave out spin–orbit coupling, which hardly changes the ground state's gap. Unless it is said below, a deep level stays put while those edges move, so its depth changes by that edge's shift.", "The defect's levels aren't settled, since at a charge of −3 a run didn't finish or didn't settle.", "The study goes on without counting those runs of the defect, so none of the numbers below is settled. As the Fermi level rises through the gap, the defect's charge goes from +1 to 0, then −1, then −3. (+1/0) lies 3.94 eV above the valence-band top and 1.70 eV below the conduction-band bottom: its electron traps itself on and around one Te (one with 6 O neighbours). That comes from the closed shell's own orbital, counted from the band edge, which avoids the self-interaction that spreads such a carrier. This level moves with that edge, so HSE06's shift is no part of its depth. In our tests an electron that spreads this far over its neighbours came out up to 1 eV deeper than in HSE06, where that charge often wasn't stable. (0/−1) isn't settled: it comes out 4.69 eV above the valence-band top and 0.95 eV below the conduction-band bottom, but would move towards the trapped electron's level by as much as that one is too deep. The crossing (+1/−1) doesn't depend on that, and lies 4.31 eV above the valence-band top. (−1/−3) lies 4.81 eV above the valence-band top and 0.83 eV below the conduction-band bottom. It takes more than one electron at once (negative U), and there the charge −2 lies 0.28 eV higher. A missing state could only deepen the donor level.", "At a charge of +1, it has 6 O at 2.19 Å, where Y had 6 O at 2.30 Å. At a charge of −1, it has 6 O at 1.89 to 2.31 Å, where Y had 6 O at 2.30 Å. At a charge of −3, it has 6 O at 1.92 to 2.35 Å, where Y had 6 O at 2.30 Å. At a charge of 0 the defect has the trapped electron. 27% of its orbital is on one Te, with 54% in all on five O nearby. The Te's 6 bonds to O, of 1.91 to 1.97 Å, lengthen by between 0.02 and 0.28 Å.", "Formation energy, not settled: 0.83 eV with the Fermi level in mid-gap (−1.99 eV at the valence-band top and −0.65 eV at the conduction-band bottom), under the conditions of growth that favour the defect most, with chemical potentials, counted from the elements at 0 K, of −9.03 eV for Zr and −8.83 eV for Y, in equilibrium with solid Al₂TeO₆ (structure by analogy), solid ZrO₂ from the Materials Project and solid ZrTe₃O₈ from the Materials Project. Where the energy is below zero, the defect would form until it had moved the Fermi level.", "At a charge of 0 the defect can capture a hole from the valence-band top, which frees 3.94 eV. Its luminescence isn't settled, since its levels aren't, so these numbers are only for information. The atoms then move, by 1.8 amu^½ Å in mass-weighted distance, and give 1.56 eV to phonons, so the emission peaks at 2.37 eV. Of that relaxation, 0.37 eV is the correction for the cell's size, mostly for the ions' polarisation beyond it. The motion and its forces are only those within the cell. By the forces that set off that motion, the phonons' mean energy is 69 meV, and so the Huang–Rhys factor is 23. That makes the band 0.77 eV wide at half its height in the cold, and 0.83 eV at 300 K. The two states' parabolas cross 0.90 eV up, which is the classical barrier to capture without light. Any error in HSE06's gap passes into these energies.", "At a charge of −3 at least one starting structure didn't settle, or rearranged the whole cell, and is left out. Where Zr has a partly filled d or f shell, its levels are less sure, since r²SCAN misplaces such a shell."], "on_the_method": {"known_error": "Twenty donors' levels were 0.15 eV from measured ones on average, but the seven deeper than 0.1 eV were 0.4 off and the worst 1.4; formation energies were 0.5 eV off for Schottky and Frenkel pairs, nearly all in halides, and a like calculation of neutral oxygen vacancies was 0.8 eV off."}}, "run_times": {"this_property": ["Our DFT code, r²SCAN single point (18 atoms, 48 k-points): 6 s on 4 vCPUs (Intel Xeon 6975P-C).", "Our DFT code, HSE06 single point with band energies (18 atoms, 32 k-points, bands at 1 k-point): 27 s on 16 vCPUs (AMD EPYC).", "Our DFT code, r²SCAN single point with band energies (18 atoms, 108 k-points, bands at 4 k-points): 12 s on 4 vCPUs (Intel Xeon 6975P-C).", "Our DFT code, r²SCAN DFPT Γ-point phonons, permittivity and Born charges with their ground state (18 atoms, 48 k-points, further k-points of its own for the field's response): 51 s on 4 vCPUs (AMD EPYC 9R45).", "pydefect, finite-size charge corrections, 21 runs: 2 to 3 s each on 4 vCPUs, summing to 48 s.", "Its runs, timed or not, include those on the perfect crystal, and any on an element, but not those behind its hull of competing phases."]}}